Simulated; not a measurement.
{"material": "amorphous SiO₂/largely crystalline HfO₂ with an oxide layer of 75% Sm and 25% Zr", "family": "dipole layers between amorphous silica and largely crystalline hafnia", "design": {"dopant": "Zr", "codopant": "Sm", "share": 75}, "added_cations_1e14_per_cm2": {"Sm": 5.44, "Zr": 1.81}, "method": "Learned potentials made this structure. NEP89 quenched the two films, and PET-MAD relaxed them, and then, with every mass set to 25 u, melted the middle of the stack at 5000 K, held it at 3200 K for 4.5 ps, cooled it to 1400 K in 9 ps and then to 100 K, and relaxed it. r²SCAN in our DFT code at 500 eV (PAW, Γ point, dipole correction) then relaxed it for up to 12 steps, towards 0.12 eV/Å. Atoms tagged 0 stayed where the potentials put them, and those tagged 2 moved as one body. The undoped stacks' and crystalline oxides' values were calculated beforehand in our DFT code, with the same PAW files. A threshold shift is the vacuum step of a blank, which is the same stack with a layer of HfO₂, less this stack's. The learned potential is poor for open 4f shells, so it melted Y in place of Sm, and only the DFT relaxation tells the two apart. There Sm is trivalent, with its 4f electrons held in the core, so their levels are left out of the gap.", "check_against_measurements": "This method missed its check: for six elements, differences between mean shifts were 0.32 V off, where 0.25 was allowed and predicting no change gives 0.44. That supports a large change's direction, and not its size. The other quantities are unchecked. No measured shift was compared for Sm. No measured shift was compared for Zr.", "limits": "There is no silicon channel, gate metal or fixed charge, and the layer was put at the interface by hand. The potentials have no explicit long-range electrostatics. PET-MAD's energies favour large dipoles more than r²SCAN's do, so it probably exaggerates differences between layers. The slab's free faces can set its gap. The melt's height is fixed by an assumed volume for each oxide, which the added thickness mostly repeats.", "note": "This is one small glass. Its step scatters from glass to glass by 0.6 to 1.2 V, depending on the layer, so only the mean of many is a prediction. A state's shares are as our DFT code divides it among the atoms, and another division would give other shares.", "caution": "Some of these results are doubtful; see the notes after them.", "zero_of_the_shifts": "The blank only adds HfO₂ to HfO₂, which should shift nothing, yet its vacuum step lies 0.26 ± 0.05 V from that of the stack with no layer, for an unknown cause. So the zero of these shifts is unsure by about that much, and those from the blank were mostly more negative than the measured ones.", "threshold_shift_of_all_cells_V": {"mean": -0.406, "standard_error": 0.067, "cells": 128, "mean_from_the_stack_with_no_layer": -0.142}, "r2SCAN": {"vacuum_step_hafnia_less_silica_eV": -1.063, "slab_gap_eV": 4.106, "highest_filled_state_shares": {"O": 0.95, "Si": 0.02, "Hf": 0.0, "Sm": 0.02, "Zr": 0.0}, "lowest_empty_state_shares": {"O": 0.36, "Si": 0.03, "Hf": 0.06, "Sm": 0.03, "Zr": 0.52}, "threshold_shift_V": -0.556, "largest_force_left_eV_per_angstrom": 0.082, "dopants": {"Sm": {"effective_coordination_number": 5.63, "oxygen_bond_angstrom": 2.365, "share_of_its_oxygens_on_Si": 0.7, "share_of_its_oxygens_on_Hf": 0.4}, "Zr": {"effective_coordination_number": 4.35, "oxygen_bond_angstrom": 2.047, "share_of_its_oxygens_on_Si": 0.44, "share_of_its_oxygens_on_Hf": 0.44}}, "Si_O_Si_bridges": 36, "oxygens_on_one_Si": 23, "O_O_bonds": 0}, "structure_from_the_learned_potentials": {"cell_angstrom": [10.5, 10.5, 30.0], "elements": "O O O O O O Si Si O Si Si O Si Si O O O Si O O O O O Si O Si O O O O O O Si O O Si Si Si O Si O O O O Si O O O Si O O Si Si Si O Si O O O Si O Si O O O Si O O O Si O O O Hf O Hf O O Hf O O O O O Hf Hf O O O O O O Hf O Hf O O O O Hf O O O O O O Hf Hf Hf Hf O O Hf O O O Hf Hf O O O Hf O O O Hf Hf Hf O Hf O O O Hf Hf O O Hf O O O O O Hf O Sm O O Sm O Sm Zr O O Sm O Sm O O Zr Sm O O O O", "tags": "010010110101110000001111100001100101110110010101000011100010001111111111211221122212122212112112111122211112121122222122212122222121121112112111111111111111111111111", "positions_angstrom": [[6.141, 8.973, 7.69], [4.866, 4.22, 11.042], [9.391, 1.949, 9.45], [10.166, 5.298, 6.644], [1.215, 7.883, 10.287], [6.963, 2.756, 8.802], [8.37, 3.199, 9.581], [0.726, 7.416, 17.205], [1.742, 6.793, 5.872], [4.755, 8.003, 11.981], [8.683, 5.002, 7.25], [8.538, 0.382, 11.596], [7.84, 5.001, 11.87], [3.904, 10.389, 10.738], [5.403, 3.307, 6.844], [3.148, 7.397, 8.048], [1.824, 9.548, 8.373], [3.17, 6.574, 6.644], [3.683, 3.306, 8.822], [4.172, 9.455, 9.439], [5.896, 7.553, 13.0], [3.706, 1.994, 16.198], [7.845, 6.653, 14.888], [3.646, 3.006, 10.412], [7.069, 5.787, 10.664], [0.199, 6.823, 6.394], [8.494, 9.266, 6.966], [4.538, 7.1, 5.915], [6.724, 8.22, 5.394], [5.613, 2.326, 12.695], [2.374, 3.326, 11.261], [7.877, 6.436, 7.028], [0.592, 8.653, 8.96], [4.16, 1.453, 10.527], [10.077, 9.801, 9.443], [8.976, 0.401, 10.048], [1.859, 8.545, 11.633], [2.71, 3.219, 16.64], [7.638, 0.006, 9.204], [9.279, 2.128, 15.292], [1.874, 3.843, 15.448], [3.407, 5.007, 6.895], [8.854, 4.558, 8.823], [0.708, 8.598, 12.754], [5.357, 8.448, 6.333], [10.313, 2.119, 14.006], [4.016, 9.436, 6.675], [2.584, 1.49, 13.767], [8.147, 7.855, 6.184], [7.968, 3.675, 6.564], [6.979, 1.038, 6.856], [7.304, 10.127, 7.677], [3.504, 0.848, 14.955], [5.533, 5.641, 10.274], [5.251, 6.987, 15.427], [4.506, 4.257, 7.811], [0.11, 7.644, 7.796], [5.345, 5.358, 8.724], [9.517, 3.359, 16.301], [3.329, 9.028, 8.123], [9.567, 7.525, 5.416], [6.842, 2.643, 7.192], [8.25, 3.581, 11.163], [8.654, 10.244, 19.08], [4.993, 9.656, 11.779], [6.464, 7.566, 14.559], [3.169, 7.83, 12.348], [2.405, 10.064, 11.302], [4.834, 7.017, 10.692], [5.28, 3.864, 12.785], [9.652, 0.612, 15.923], [9.045, 5.872, 12.445], [10.317, 3.644, 24.604], [3.319, 9.283, 19.315], [10.183, 7.811, 20.402], [10.316, 10.334, 23.078], [5.066, 9.216, 22.791], [7.625, 7.924, 17.474], [5.119, 6.786, 20.453], [5.065, 6.494, 22.592], [5.066, 3.964, 22.782], [6.814, 3.645, 24.601], [1.942, 2.826, 18.023], [8.566, 9.219, 22.786], [5.084, 1.458, 20.418], [6.816, 5.083, 23.072], [10.318, 6.45, 24.544], [10.314, 1.201, 24.555], [4.872, 0.104, 18.876], [1.565, 9.214, 22.787], [10.436, 2.499, 20.134], [1.633, 0.025, 19.026], [1.565, 7.742, 24.175], [3.364, 0.046, 20.951], [3.424, 4.182, 19.156], [8.567, 3.969, 22.79], [9.798, 8.651, 14.811], [2.537, 10.166, 15.476], [10.31, 5.363, 20.987], [6.623, 9.388, 18.886], [5.074, 1.243, 22.594], [8.566, 6.496, 22.589], [3.313, 8.89, 24.606], [6.85, 5.324, 20.966], [1.558, 7.84, 18.665], [10.24, 8.762, 17.322], [6.803, 4.004, 19.218], [1.566, 2.495, 24.18], [8.58, 6.522, 20.544], [5.065, 7.743, 24.178], [5.12, 5.342, 19.117], [6.792, 2.587, 20.768], [10.318, 5.081, 23.072], [3.316, 6.448, 24.548], [1.57, 6.491, 22.59], [10.314, 8.891, 24.602], [3.316, 10.328, 23.077], [10.446, 9.407, 19.277], [6.815, 6.451, 24.546], [6.816, 8.892, 24.604], [8.567, 1.249, 22.594], [1.568, 1.457, 20.502], [1.568, 3.962, 22.786], [7.01, 7.82, 20.29], [3.317, 3.642, 24.603], [3.317, 5.08, 23.073], [8.565, 7.746, 24.174], [5.067, 2.497, 24.176], [3.318, 1.2, 24.547], [8.533, 1.426, 20.36], [1.562, 1.242, 22.597], [8.439, 5.372, 18.883], [1.628, 5.17, 19.003], [6.816, 10.334, 23.079], [8.473, 9.408, 16.217], [8.288, 2.628, 18.761], [7.68, 1.904, 14.882], [8.566, 2.496, 24.181], [3.662, 4.488, 17.065], [10.369, 0.112, 20.984], [6.82, 1.202, 24.555], [4.039, 4.409, 13.633], [5.198, 2.743, 18.724], [1.514, 6.516, 20.452], [10.126, 6.178, 17.093], [6.052, 1.901, 16.549], [5.1, 0.613, 14.77], [3.222, 7.836, 20.68], [0.724, 10.426, 14.345], [1.836, 7.267, 16.097], [10.293, 3.862, 18.302], [10.186, 6.98, 13.693], [3.257, 2.602, 20.48], [1.167, 5.775, 13.749], [1.6, 3.443, 13.332], [6.723, 0.06, 20.737], [3.283, 5.89, 15.26], [6.845, 4.362, 17.095], [4.951, 8.127, 18.852], [7.979, 5.966, 16.839], [6.79, 0.632, 13.19], [6.66, 4.718, 12.968], [7.08, 9.106, 14.688], [3.31, 5.342, 20.93], [6.964, 0.024, 17.15]]}, "structure_after_r2SCAN": {"cell_angstrom": [10.5, 10.5, 30.0], "elements": "O O O O O O Si Si O Si Si O Si Si O O O Si O O O O O Si O Si O O O O O O Si O O Si Si Si O Si O O O O Si O O O Si O O Si Si Si O Si O O O Si O Si O O O Si O O O Si O O O Hf O Hf O O Hf O O O O O Hf Hf O O O O O O Hf O Hf O O O O Hf O O O O O O Hf Hf Hf Hf O O Hf O O O Hf Hf O O O Hf O O O Hf Hf Hf O Hf O O O Hf Hf O O Hf O O O O O Hf O Sm O O Sm O Sm Zr O O Sm O Sm O O Zr Sm O O O O", "tags": "010010110101110000001111100001100101110110010101000011100010001111111111211221122212122212112112111122211112121122222122212122222121121112112111111111111111111111111", "positions_angstrom": [[6.141, 8.973, 7.69], [4.868, 4.195, 11.028], [9.391, 1.949, 9.45], [10.166, 5.298, 6.644], [1.226, 7.854, 10.262], [6.963, 2.756, 8.802], [8.37, 3.195, 9.573], [0.686, 7.398, 17.197], [1.742, 6.793, 5.872], [4.745, 7.957, 11.995], [8.683, 5.002, 7.25], [8.607, 0.346, 11.58], [7.827, 4.967, 11.868], [3.886, 10.356, 10.754], [5.403, 3.307, 6.844], [3.148, 7.397, 8.048], [1.824, 9.548, 8.373], [3.17, 6.574, 6.644], [3.683, 3.306, 8.822], [4.172, 9.455, 9.439], [5.882, 7.5, 13.015], [3.713, 1.933, 16.216], [7.892, 6.579, 14.844], [3.655, 2.972, 10.398], [7.063, 5.778, 10.674], [0.199, 6.823, 6.394], [8.494, 9.266, 6.966], [4.538, 7.1, 5.915], [6.724, 8.22, 5.394], [5.594, 2.298, 12.653], [2.364, 3.279, 11.209], [7.877, 6.436, 7.028], [0.592, 8.653, 8.96], [4.153, 1.414, 10.517], [10.077, 9.801, 9.443], [8.991, 0.4, 10.031], [1.85, 8.478, 11.633], [2.722, 3.146, 16.678], [7.638, 0.006, 9.204], [9.284, 2.055, 15.258], [1.85, 3.761, 15.513], [3.407, 5.007, 6.895], [8.854, 4.558, 8.823], [0.686, 8.485, 12.734], [5.357, 8.448, 6.333], [10.301, 2.017, 13.972], [4.016, 9.436, 6.675], [2.631, 1.438, 13.789], [8.147, 7.855, 6.184], [7.968, 3.675, 6.564], [6.979, 1.038, 6.856], [7.304, 10.127, 7.677], [3.552, 0.795, 14.967], [5.528, 5.618, 10.279], [5.352, 6.906, 15.48], [4.506, 4.257, 7.811], [0.11, 7.644, 7.796], [5.345, 5.358, 8.724], [9.482, 3.311, 16.234], [3.329, 9.028, 8.123], [9.567, 7.525, 5.416], [6.842, 2.643, 7.192], [8.213, 3.548, 11.151], [8.654, 10.184, 19.102], [4.974, 9.604, 11.78], [6.509, 7.498, 14.554], [3.159, 7.776, 12.362], [2.394, 10.006, 11.327], [4.819, 6.988, 10.697], [5.272, 3.83, 12.764], [9.647, 0.561, 15.932], [9.068, 5.791, 12.43], [10.32, 3.578, 24.608], [3.325, 9.245, 19.312], [10.177, 7.752, 20.409], [10.318, 10.269, 23.083], [5.068, 9.15, 22.796], [7.621, 7.866, 17.485], [5.114, 6.744, 20.465], [5.068, 6.428, 22.596], [5.069, 3.899, 22.786], [6.816, 3.579, 24.606], [1.991, 2.74, 18.077], [8.568, 9.154, 22.79], [5.082, 1.408, 20.446], [6.818, 5.017, 23.076], [10.32, 6.385, 24.548], [10.316, 1.135, 24.56], [4.88, 0.068, 18.891], [1.567, 9.149, 22.791], [10.42, 2.417, 20.152], [1.633, -0.033, 19.032], [1.567, 7.676, 24.18], [3.364, -0.01, 20.956], [3.445, 4.123, 19.19], [8.569, 3.904, 22.794], [9.786, 8.566, 14.832], [2.637, 10.077, 15.489], [10.311, 5.297, 20.972], [6.622, 9.336, 18.896], [5.076, 1.178, 22.599], [8.568, 6.431, 22.594], [3.315, 8.825, 24.61], [6.858, 5.268, 20.978], [1.522, 7.783, 18.653], [10.211, 8.742, 17.337], [6.804, 3.961, 19.253], [1.568, 2.43, 24.185], [8.576, 6.472, 20.555], [5.067, 7.678, 24.183], [5.129, 5.31, 19.134], [6.801, 2.538, 20.798], [10.32, 5.015, 23.077], [3.319, 6.382, 24.552], [1.572, 6.426, 22.594], [10.316, 8.826, 24.607], [3.318, 10.263, 23.082], [10.446, 9.355, 19.3], [6.817, 6.385, 24.551], [6.818, 8.827, 24.609], [8.569, 1.183, 22.599], [1.573, 1.4, 20.508], [1.57, 3.896, 22.79], [7.012, 7.764, 20.297], [3.319, 3.576, 24.607], [3.319, 5.015, 23.077], [8.567, 7.681, 24.178], [5.07, 2.431, 24.181], [3.321, 1.134, 24.551], [8.527, 1.364, 20.369], [1.564, 1.176, 22.602], [8.415, 5.335, 18.881], [1.668, 5.141, 18.991], [6.818, 10.269, 23.084], [8.479, 9.36, 16.234], [8.243, 2.544, 18.751], [7.703, 1.842, 14.837], [8.568, 2.431, 24.185], [3.684, 4.407, 17.092], [10.381, 0.044, 20.994], [6.822, 1.136, 24.559], [4.031, 4.378, 13.6], [5.179, 2.722, 18.793], [1.51, 6.459, 20.449], [10.095, 6.159, 17.081], [6.101, 1.913, 16.574], [5.137, 0.58, 14.775], [3.207, 7.791, 20.667], [0.775, 10.332, 14.338], [1.768, 7.301, 16.058], [10.296, 3.812, 18.275], [10.157, 6.904, 13.731], [3.252, 2.552, 20.527], [1.174, 5.742, 13.787], [1.551, 3.413, 13.305], [6.724, 0.005, 20.753], [3.287, 5.87, 15.282], [6.831, 4.323, 17.111], [4.953, 8.079, 18.871], [7.945, 5.93, 16.834], [6.82, 0.551, 13.139], [6.649, 4.686, 12.966], [7.101, 9.03, 14.695], [3.318, 5.294, 20.941], [6.976, -0.055, 17.168]]}, "notes_on_the_results": {"known_limit": "Where our DFT code holds a lanthanide's 4f shell in the core, it uses pslibrary's PAW files with an added f projector. That projector was set by agreement with VASP, so a repeat in VASP isn't wholly independent. "}, "run_times": ["melt and quench of 2 cells with the learned potential PET-MAD, 64 runs (165 atoms): 2,221 to 6,675 s each on 4 vCPUs (AMD EPYC, Intel Xeon).", "r²SCAN relaxation in our DFT code, 128 runs (165 atoms): 161 to 1,222 s each on 16 vCPUs (AMD EPYC, Intel Xeon).", "HSE06 single point in our DFT code, 4 runs (165 atoms): 526 to 1,057 s each on 16 vCPUs (AMD EPYC, Intel Xeon)."]}